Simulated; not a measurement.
{"formula": "Cd4Te3Se", "space_group": "P-43m", "property": "point defect", "of": {"defect": "Te vacancy"}, "method": {"name": "DD-RSH-CAM supercell at one k-point, with the atoms held where r²SCAN+rVV10 left them after a search in PBEsol, and corrected for its size", "program": "VASP 6.6.1, with our DFT code for the band gap and the permittivities, and pydefect 0.10.1 for the correction", "known_error": "Seven anion vacancies' levels were 0.2 eV from measured ones on average."}, "notes": ["Charges from +2 to 0 were calculated, in a supercell of 48 atoms whose images lie 11.1 Å apart. There, at one mean-value k-point, away from Γ, VASP relaxed seven defect structures with PBEsol, and then, with r²SCAN+rVV10, the best at each charge that the defect held. A relaxation stops, often at its first step in the second functional, once it is predicted to gain under 4 meV more in the first or 8 meV in the second, and that gain is counted. One that runs out of steps may have up to 50 meV left. The size correction (after Kumagai and Oba) uses a static permittivity of 10.5.", "VASP then ran DD-RSH-CAM on four of the defect's structures and on the perfect cell, with the atoms held. Those are the states that were stable in r²SCAN or might become so, and the hybrid hasn't tested any other charge. The valence-band top is the perfect cell's highest level, moved by r²SCAN's step from its k-point to the true top, and the gap of 1.8 eV is DD-RSH-CAM's by our DFT code. These values leave out spin–orbit coupling, which narrows the ground state's gap by 0.23 eV. DD-RSH-CAM's share of exact exchange falls from 100% at short range to 14% at long range, which is the inverse of the crystal's electronic permittivity, and is half way between at 0.4 Å.", "The remaining notes are on the crystal's structure and ground state.", "Without spin–orbit coupling, a narrow gap in r²SCAN+rVV10 of a compound of Sb, Te, Hg or Tl can be too wide as well as too narrow.", "With spin–orbit coupling a gap in r²SCAN+rVV10 is usually too narrow, so it needn't be nearer the real one than the gap without."], "caution": "Some of these results are doubtful; see the notes after them.", "values": {"host_band_gap_eV": 1.84, "stable_charges": [2, 0], "further_charges_may_be_stable": true, "transition_levels": [{"charges": "+2/0", "above_valence_band_eV": 1.19, "below_conduction_band_eV": 0.65}]}, "structure": {"cell": {"a": 6.414}, "sites": [["Cd", "4e", 0.2409, 0.2409, 0.2409], ["Te", "3c", 0, 0.5, 0.5], ["Se", "1a", 0, 0, 0]], "relaxed_in": "r²SCAN+rVV10", "starting_structure": "an ordered model of a disordered alloy, made by putting other elements into a structure from the Materials Project or the Crystallography Open Database and relaxing it with the learned potential PET-OMat"}, "ground_state": {"method": "r²SCAN+rVV10", "program": "our DFT code", "energy_above_hull_meV_per_atom": 11, "magnetic_order": "none"}, "notes_on_the_results": {"notes": ["As the Fermi level rises through the gap, the defect's charge goes from +2 to 0. (+2/0) lies 1.19 eV above the valence-band top and 0.65 eV below the conduction-band bottom. It takes more than one electron at once (negative U), and there the charge +1 lies 0.45 eV higher. No negative state was found to be stable in the gap.", "Counting from the valence-band top, the study from r²SCAN+rVV10's energies, in HSE06's gap of 1.4 eV, has (+2/0) at 0.83 eV. That puts (+2/0) 0.61 eV below HSE06's conduction-band bottom.", "At a charge of +2, its 4 nearest Cd (at first 2.81 Å away) move about 0.6 Å outwards. At a charge of 0, its 4 nearest Cd (at first 2.81 Å away) move by up to 0.5 Å outwards and 0.8 Å inwards.", "No run was made at a negative charge, since the search stops where PBEsol shows no level of the defect's own for more electrons, so such a state isn't ruled out.", "Another form of this crystal is 3 meV per atom lower, so this one may be unstable to a distortion that this supercell can't hold."]}, "run_times": {"this_property": ["Our DFT code, r²SCAN DFPT permittivity and Born charges with their ground state (8 atoms, 5×5×5 k-mesh, 7×7×7 k-mesh for the density and further k-points of its own for the field's response): 41 s on 16 vCPUs (AMD EPYC).", "Our DFT code, RPA@r²SCAN dielectric matrix at one q-point with its ground state (8 atoms, 4 k-points, 1,101 empty bands, 150 eV screening cutoff): 13 s on 16 vCPUs (AMD EPYC).", "Our DFT code, DD-RSH-CAM single point (8 atoms, 54 k-points): 32 s on 16 vCPUs (AMD EPYC).", "Our DFT code, r²SCAN single point, 2 runs (8 atoms): 7 s (32 k-points) and 11 s (128 k-points) on 4 vCPUs (AMD EPYC).", "Our DFT code, r²SCAN single point with band energies, 3 runs (8 atoms): from 4 s (32 k-points, bands at 2 k-points) to 10 s (5×5×5 k-mesh, bands at 4 k-points) on 4 vCPUs (AMD EPYC), summing to 21 s.", "Our DFT code, HSE06 single point (8 atoms, 54 k-points): 25 s on 16 vCPUs (AMD EPYC).", "Our DFT code, r²SCAN DFPT Γ-point phonons, permittivity and Born charges with their ground state (8 atoms, 5×5×5 k-mesh, 7×7×7 k-mesh for the density and further k-points of its own for the field's response): 68 s on 16 vCPUs (AMD EPYC).", "pydefect, finite-size charge corrections, 12 runs: 2 to 4 s each on 4 vCPUs (AMD EPYC), summing to 30 s.", "Its runs, timed or not, include those on the perfect crystal, and the semilocal search for the defect's structures."]}}